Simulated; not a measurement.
{"material": "ZrO2 with Mg on 3.12% of the cation sites and compensating vacancies on 1.56% of the O sites, as a (111) film at -3% biaxial strain", "series": ["Fluorite oxides with 1 Mg on cation sites and 1 anion vacancy, in a cell of 32 formula units, as a (111) film at -3% strain: the host changes", "ZrO2 with 1 X on cation sites and 1 anion vacancy, in a cell of 32 formula units, as a (111) film at -3% strain: the element X changes", "ZrO2 with 1 Mg on cation sites and 1 anion vacancy, in a cell of 32 formula units, as a (111) film: the strain changes"], "method": "Plane-wave PAW DFT in our DFT code, with static nuclei, in a neutral periodic cell of 32 formula units, Zr31MgO63. Structures were searched with the learned potential PET-MAD, which also proposed the steps, and relaxed on r²SCAN+rVV10's forces at the k-point (¼, ¼, ¼). Values in r²SCAN, PBEsol and LDA are each relaxed again in that functional, on its own lattice, and HSE06's are single points on the r²SCAN+rVV10 structures. Energies, gaps and charges are taken on four k-points that include Γ, after a search for lower electronic states, which also tries spin in the main method, and in the others if the gap is narrow. A gap is between the last filled and the first empty level there, a defect's included. The smooth cutoff is centred at 570 eV, or 510 eV in HSE06. The film is a bulk cell with no surfaces, whose plane is held at this strain from the same composition's stress-free polar phase (positive is tensile). It can stretch and shear out of that plane. The polar phase's long axis is a, its polar and spacer layers alternate along b, and its polar axis is c. Space groups are those of the pure oxides. The starting state was tested for a plateau by relaxing its atoms further, towards 0.001 eV/Å, and then its cell if they moved, and any fall of over 0.5 meV per formula unit was kept. The reversed states and any minimum on a route weren't tested so. The cations are in one fixed quasi-random arrangement. Coordinations are Hoppe's effective ones, with their weighted bond lengths. The dopants' and vacancies' sites aren't searched again in the reversed state, so it can differ in energy. Uniform reversal is a climbing elastic band on which the rows of anions along c are held in step, as is the ions' net shift along a and b. The atoms are otherwise free. A barrier is its top over the starting state. That top wasn't tested for a second unstable direction, so a lower way may lie beside it. The polarisation is half the charge that a reversal moves along c, by Berry phases. Those phases, and the images' and the reversed state's energies, are at (¼, ¼, ¼). The steepest slope is the field along c at which the band's own path would run downhill throughout. Nothing is relaxed in a field, so it only estimates the intrinsic coercive field. Real films switch by nuclei and moving walls, at lower fields. The free path holds no atoms, and its barrier depends on the cell's size. It was searched with PET-MAD, on which its way between the saddles rests. The other methods have only the saddle that is highest in the main one.", "known_errors": ["The checks against measurements give mean differences, for r²SCAN+rVV10 unless another method is named. Our marks were set beforehand. A value's is in brackets, and changes between compositions or stresses have to be within 50% of their size, with 80% going the right way.", "The polarisation by the tetragonal route, against spontaneous ones inferred from Y-doped HfO2 films: 12% off on 3 values (mark 20%). This met our marks.", "That polarisation, against √3 times the remanent one of (111) HfO2 films with Ce, Y or Zr: 2.1 times as large on 5 values (mark 20%); the changes are 46% off; 2 of 2 go the right way. This missed our marks. A remanent value counts only the part of a film that is polar and switches.", "The steepest slope of a uniform reversal's energy against its polarisation, on the route where it's least, against the coercive fields along c of (111) HfO2 films with Ce, Y or Zr: 7.7 times as large on 5 values (mark 50%). This missed our marks. Films switch by nuclei and moving walls.", "Barriers have no measured values. Other dopants weren't checked, nor the effects of vacancies or strain.", "VASP's r²SCAN+rVV10 differs by 4% on 22 barriers (of 74 meV per formula unit on average).", "In undoped crystals, on 24 barriers (of 106 meV per formula unit on average), the differences from the RPA are 5% for r²SCAN+rVV10, 7% for r²SCAN, 5% for PBEsol, 9% for LDA and 12% for HSE06.", "The free path is searched twice, the second time harder, and the lower sound one is kept. ", "Our DFT code warns that the Berry phases' mesh is coarse, but 2×2×4 k-points changed 15 polarisations by 0.3% at most.", "Another quasi-random arrangement of the dopants changed 48 uniform barriers by 11% on average, and 37 meV per formula unit at most."], "doubts": ["Some of these results are doubtful; see the notes after them."], "starting_state": {"r²SCAN+rVV10": {"a_b_c_A": [5.194, 5.017, 5.046], "angles_deg": [87.6, 87.8, 87.8], "volume_per_cation_site_A3": 32.8, "by_element": {"Mg": {"coordination": 5.5, "bond_A": 2.072, "bader_charge_e": 1.76}, "Zr": {"coordination": 6.7, "bond_A": 2.122, "bader_charge_e": 2.68}, "O": {"coordination": 3.4, "bond_A": 2.121, "bader_charge_e": -1.35}}, "mean_anion_shifts_from_fluorite_A": {"tetragonal_along_a": 0.338, "polar_along_c": 0.29, "antipolar_along_c": 0.284}, "mean_stress_in_the_plane_GPa": -12.0}, "gap_eV": {"r²SCAN+rVV10": 4.04, "HSE06": 5.19}}, "uniform_reversal": {"by the tetragonal structure": {"motion": "The threefold oxygens go back through their fluorite sites, and the same layers end polar.", "no_band_to_a_reversed_state": "In r²SCAN+rVV10 the reversed state relaxed to a structure nearer to the tetragonal phase. It ended 0.22 Å rms from the pure tetragonal phase, with 0 atoms over 0.7 Å from its sites, and 13% of the way to the polar phase.", "r²SCAN+rVV10": {"tetragonal_minimum": "a distorted one, in which only 52% of the Hf and Zr that could have eight bonds keep them", "anions'_mean_travel_against_the_cations_A": 0.334, "effective_charge_of_an_anion_over_that_travel_e": -1.99, "images": {"charge_switched_uC_per_cm2": [0.0, 9.6, 21.9, 31.9, 42.2, 54.0, 63.8], "energy_meV_per_formula_unit": [0.0, 10.6, 22.3, 15.4, -0.7, -19.8, -28.6], "largest_force_left_eV_per_A": 0.04}}, "top": {"r²SCAN+rVV10": {"a_b_c_A": [5.22, 5.043, 5.068], "angles_deg": [87.1, 87.3, 87.2], "volume_per_cation_site_A3": 33.23, "by_element": {"Mg": {"coordination": 5.7, "bond_A": 2.086, "bader_charge_e": 1.77}, "Zr": {"coordination": 6.4, "bond_A": 2.118, "bader_charge_e": 2.68}, "O": {"coordination": 3.3, "bond_A": 2.118, "bader_charge_e": -1.35}}, "mean_anion_shifts_from_fluorite_A": {"tetragonal_along_a": 0.305, "polar_along_c": 0.171, "antipolar_along_c": 0.153}, "mean_stress_in_the_plane_GPa": -9.6}, "gap_eV": {"r²SCAN+rVV10": 4.16, "HSE06": 5.29}}}, "with the layers changing roles": {"motion": "The spacer layers turn polar as the polar ones turn into spacers. Halfway is the Pbcn structure, or the tetragonal one where the antipolar shift vanishes.", "barrier_meV_per_formula_unit": {"r²SCAN+rVV10": 34.2}, "polarisation_uC_per_cm2": {"r²SCAN+rVV10": 53.4}, "steepest_slope_as_a_field_there_and_back_MV_per_cm": {"r²SCAN+rVV10": [10.5, 7.1]}, "reversed_state's_energy_meV_per_formula_unit": {"r²SCAN+rVV10": 31.6}, "antipolar_shift_near_halfway_A": {"r²SCAN+rVV10": 0.02}, "r²SCAN+rVV10": {"note": "A structure on the way lies below both polar states, so they're only metastable against it.", "polarisation_normal_to_the_film_uC_per_cm2": 32.3, "anions'_mean_travel_against_the_cations_A": 0.561, "effective_charge_of_an_anion_over_that_travel_e": -1.98, "images": {"charge_switched_uC_per_cm2": [0.0, 11.1, 23.6, 35.8, 46.0, 52.9, 56.2, 57.0, 63.3, 73.4, 84.3, 94.5, 106.7], "energy_meV_per_formula_unit": [0.0, 8.5, 16.1, 5.9, -8.8, -14.9, -14.8, -15.8, -10.0, 10.0, 29.1, 34.2, 31.6], "largest_force_left_eV_per_A": 0.06}}, "top": {"r²SCAN+rVV10": {"a_b_c_A": [5.22, 5.024, 5.072], "angles_deg": [87.2, 87.3, 87.4], "volume_per_cation_site_A3": 33.15, "by_element": {"Mg": {"coordination": 5.5, "bond_A": 2.077, "bader_charge_e": 1.77}, "Zr": {"coordination": 6.4, "bond_A": 2.115, "bader_charge_e": 2.68}, "O": {"coordination": 3.3, "bond_A": 2.116, "bader_charge_e": -1.35}}, "mean_anion_shifts_from_fluorite_A": {"tetragonal_along_a": 0.327, "polar_along_c": -0.205, "antipolar_along_c": 0.203}, "mean_stress_in_the_plane_GPa": -11.4}, "gap_eV": {"r²SCAN+rVV10": 4.07, "HSE06": 5.19}}}, "across the cation planes": {"motion": "The threefold oxygens go on through a plane of cations, by the Pbcm structure. That moves charge the opposite way to the other two routes.", "barrier_meV_per_formula_unit": {"r²SCAN+rVV10": 101.6, "HSE06": 132.1}, "polarisation_uC_per_cm2": {"r²SCAN+rVV10": 65.5}, "steepest_slope_as_a_field_there_and_back_MV_per_cm": {"r²SCAN+rVV10": [11.8, 12.1]}, "reversed_state's_energy_meV_per_formula_unit": {"r²SCAN+rVV10": -0.7}, "r²SCAN+rVV10": {"polarisation_normal_to_the_film_uC_per_cm2": 39.6, "anions'_mean_travel_against_the_cations_A": 0.687, "effective_charge_of_an_anion_over_that_travel_e": -1.98, "images": {"charge_switched_uC_per_cm2": [0.0, 8.7, 20.0, 34.4, 49.7, 65.1, 84.1, 100.7, 113.7, 123.4, 131.0], "energy_meV_per_formula_unit": [0.0, 5.7, 24.9, 58.2, 90.0, 101.9, 84.7, 47.8, 18.0, 3.1, -0.7], "largest_force_left_eV_per_A": 0.04}}, "top": {"r²SCAN+rVV10": {"a_b_c_A": [5.212, 4.983, 4.975], "angles_deg": [88.7, 88.4, 87.9], "volume_per_cation_site_A3": 32.26, "by_element": {"Mg": {"coordination": 5.0, "bond_A": 1.996, "bader_charge_e": 1.76}, "Zr": {"coordination": 6.1, "bond_A": 2.11, "bader_charge_e": 2.67}, "O": {"coordination": 3.1, "bond_A": 2.097, "bader_charge_e": -1.34}}, "mean_anion_shifts_from_fluorite_A": {"tetragonal_along_a": 0.362, "polar_along_c": 0.62, "antipolar_along_c": 0.619}, "mean_stress_in_the_plane_GPa": -9.6}, "gap_eV": {"r²SCAN+rVV10": 3.85, "HSE06": 4.98}}}}, "easiest_uniform_route": {"r²SCAN+rVV10": "with the layers changing roles"}, "lowest_free_path_found": {"search": "PET-MAD relaxed 8 paths, towards 2 reversed states. The one that was kept, by its r²SCAN+rVV10 top, began as the route across the cation planes, taken by single rows of oxygen. It has 3 high summits in PET-MAD, of which r²SCAN+rVV10 refined 1.", "barrier_meV_per_formula_unit": {"r²SCAN+rVV10": 18.9, "r²SCAN": 20.6, "PBEsol": 19.1, "LDA": 19.8, "HSE06": 23.9}, "PET-MAD": {"deepest_well_on_the_way_under_both_polar_states_meV_per_formula_unit": 22}, "r²SCAN+rVV10": {"barrier_eV_per_cell": 0.6, "barrier_over_the_lowest_uniform_one": 0.55, "rows_of_oxygen_at_the_top": {"under a fifth of the way": 7, "on their way": 1, "over four fifths of the way": 0}}, "top": {"r²SCAN+rVV10": {"a_b_c_A": [5.187, 5.022, 5.051], "angles_deg": [87.5, 87.9, 87.8], "volume_per_cation_site_A3": 32.82, "by_element": {"Mg": {"coordination": 5.6, "bond_A": 2.077, "bader_charge_e": 1.76}, "Zr": {"coordination": 6.6, "bond_A": 2.121, "bader_charge_e": 2.68}, "O": {"coordination": 3.3, "bond_A": 2.118, "bader_charge_e": -1.34}}, "mean_anion_shifts_from_fluorite_A": {"tetragonal_along_a": 0.343, "polar_along_c": 0.356, "antipolar_along_c": 0.356}, "mean_stress_in_the_plane_GPa": -10.6}, "gap_eV": {"r²SCAN+rVV10": 4.06, "HSE06": 5.22}}}, "changes": {"from": "ZrO2 with Mg on 3.12% of the cation sites and compensating vacancies on 1.56% of the O sites, as a (111) film at 0% biaxial strain", "the barrier to uniform reversal with the layers changing roles, in meV per formula unit": {"r²SCAN+rVV10": -8.5}, "the barrier to uniform reversal across the cation planes, in meV per formula unit": {"r²SCAN+rVV10": -26.1, "HSE06": -24.6, "methods_agree_on_the_sign": "yes among these, but there is no value in r²SCAN, PBEsol and LDA"}, "the barrier on the lowest free path found, in meV per formula unit": {"r²SCAN+rVV10": -9.7, "r²SCAN": -8.7, "PBEsol": -8.9, "LDA": -3.1, "HSE06": -5.4, "methods_agree_on_the_sign": "yes", "note": "The two paths lead to different reversed states, by different routes, which the methods can rank differently. The two paths differ in kind, as only one has its rows in step at its top."}, "the polarisation that reverses across the cation planes, in μC/cm²": {"r²SCAN+rVV10": -0.1}}, "r²SCAN+rVV10_structure_at_the_top_with_the_layers_changing_roles": {"cell_A": [[10.434, 0.228, 0.258], [0.228, 10.041, 0.258], [0.228, 0.228, 10.14]], "fractional_positions": {"Mg": "0.0258 0.9985 0.0440", "Zr": "0.0101 0.9950 0.5355; 0.9828 0.2444 0.2697; 0.9873 0.2559 0.7874; 0.0108 0.4882 0.0395; 0.0107 0.4845 0.5252; 0.9860 0.7624 0.2780; 0.0067 0.7322 0.7556; 0.2361 0.9956 0.2838; 0.2284 0.9974 0.7899; 0.2631 0.2571 0.0400; 0.2638 0.2601 0.5362; 0.2410 0.5028 0.2823; 0.2369 0.4935 0.7901; 0.2599 0.7632 0.0364; 0.2640 0.7650 0.5373; 0.5165 0.9911 0.0296; 0.5083 0.9948 0.5296; 0.4844 0.2551 0.2802; 0.4807 0.2610 0.7815; 0.5100 0.4920 0.0352; 0.5110 0.4903 0.5304; 0.4838 0.7591 0.2821; 0.4809 0.7543 0.7746; 0.7422 0.9978 0.2766; 0.7381 0.0158 0.7679; 0.7629 0.2583 0.0378; 0.7655 0.2650 0.5348; 0.7415 0.5003 0.2852; 0.7398 0.5027 0.7868; 0.7627 0.7507 0.0386; 0.7608 0.7632 0.5371", "O": "0.1696 0.1059 0.1238; 0.0758 0.1018 0.3734; 0.1694 0.1037 0.6173; 0.0656 0.0925 0.8680; 0.1140 0.3624 0.1628; 0.1462 0.3671 0.4090; 0.1134 0.3650 0.6594; 0.1363 0.3524 0.9094; 0.1732 0.5976 0.1109; 0.0742 0.6027 0.3652; 0.1586 0.6165 0.6337; 0.0755 0.5902 0.8743; 0.1206 0.8605 0.1635; 0.1363 0.8606 0.4102; 0.1179 0.8697 0.6568; 0.1274 0.8513 0.9061; 0.4268 0.1520 0.1138; 0.3227 0.1522 0.3675; 0.4271 0.1581 0.6151; 0.3178 0.1544 0.8651; 0.3614 0.3893 0.1561; 0.3934 0.3915 0.4055; 0.3591 0.3961 0.6542; 0.3876 0.3948 0.9074; 0.4198 0.6492 0.1248; 0.3212 0.6536 0.3732; 0.4222 0.6528 0.6166; 0.3222 0.6524 0.8652; 0.3646 0.8938 0.1542; 0.3877 0.8922 0.4067; 0.3599 0.8955 0.6553; 0.3935 0.8883 0.9056; 0.6691 0.0985 0.1140; 0.5752 0.0966 0.3619; 0.6689 0.1021 0.6034; 0.5708 0.1032 0.8614; 0.6126 0.3604 0.1589; 0.6415 0.3622 0.4078; 0.6142 0.3633 0.6597; 0.6379 0.3661 0.9070; 0.6720 0.5940 0.1143; 0.5736 0.5991 0.3649; 0.6698 0.6032 0.6181; 0.5821 0.6132 0.8757; 0.6134 0.8550 0.1540; 0.6388 0.8595 0.4030; 0.6123 0.8659 0.6573; 0.6711 0.8805 0.9083; 0.9169 0.1461 0.1207; 0.8207 0.1507 0.3689; 0.9154 0.1475 0.6271; 0.8190 0.1550 0.8676; 0.8597 0.3877 0.1567; 0.8935 0.3864 0.4044; 0.8618 0.3932 0.6565; 0.8878 0.3943 0.9083; 0.9209 0.6444 0.1263; 0.8190 0.6553 0.3678; 0.9205 0.6483 0.6064; 0.8345 0.6665 0.8631; 0.8634 0.8877 0.1397; 0.8884 0.8934 0.4079; 0.8690 0.8852 0.6730"}}, "notes_on_the_results": {"doubts": ["In r²SCAN, the reversed state of the route with the layers changing roles relaxed to a structure nearer to the tetragonal phase. It ended 0.29 Å rms from the pure tetragonal phase, with 0 atoms over 0.7 Å from its sites, and 33% of the way to the monoclinic phase.", "In PBEsol, the reversed state of the route with the layers changing roles relaxed to a structure nearer to the tetragonal phase. It ended 0.29 Å rms from the pure tetragonal phase, with 0 atoms over 0.7 Å from its sites, and 18% of the way to the polar phase.", "In LDA, the reversed state of the route with the layers changing roles relaxed to a structure nearer to the tetragonal phase. It ended 0.22 Å rms from the pure tetragonal phase, with 0 atoms over 0.7 Å from its sites, and 12% of the way to the antipolar phase.", "The structure found as the top of the route with the layers changing roles lies no higher than an end of its path in HSE06 (27.0 meV per formula unit), so it's no top there, and isn't given as a barrier.", "In r²SCAN, the reversed state of the route across the cation planes relaxed to a structure nearer to the tetragonal phase. It ended 0.33 Å rms from the pure tetragonal phase, with 0 atoms over 0.7 Å from its sites, and 19% of the way to the polar phase.", "In PBEsol, the reversed state of the route across the cation planes relaxed to a structure nearer to the tetragonal phase. It ended 0.33 Å rms from the pure tetragonal phase, with 0 atoms over 0.7 Å from its sites, and 19% of the way to the polar phase.", "In LDA, the reversed state of the route across the cation planes relaxed to a structure nearer to the tetragonal phase. It ended 0.12 Å rms from the pure tetragonal phase, with 0 atoms over 0.7 Å from its sites, and 9% of the way to the antipolar phase.", "In PET-MAD the free path passes through a structure 22 meV per formula unit below both polar states. The barrier that is given counts from the start, and the climb out of that structure is larger."]}, "run_times": ["tighter r²SCAN+rVV10 relaxations of the phases in our DFT code, 5 runs (95 atoms): 39 to 202 s each on 8 vCPUs (AMD EPYC, Intel Xeon).", "one route's r²SCAN+rVV10 relaxations and elastic bands in our DFT code, with starts and steps from PET-MAD, 3 runs (95 atoms): 958 to 1,658 s each on 8 vCPUs (AMD EPYC, Intel Xeon).", "a search for paths with PET-MAD, and its r²SCAN+rVV10 saddles in our DFT code, 2 runs (95 atoms): 1,195 to 1,821 s each on 16 vCPUs (Intel Xeon).", "r²SCAN+rVV10 single points in our DFT code, with a search for lower electronic states and Bader charges (95 atoms): 3,650 s on 8 vCPUs (Intel Xeon).", "the phases, bands and saddle relaxed again in r²SCAN, in our DFT code, with steps from PET-MAD (95 atoms): 1,186 s on 8 vCPUs (Intel Xeon).", "tighter r²SCAN relaxations of the phases in our DFT code (95 atoms): 217 s on 8 vCPUs (Intel Xeon).", "r²SCAN single points in our DFT code, with a search for lower electronic states (95 atoms): 269 s on 8 vCPUs (AMD EPYC).", "the phases, bands and saddle relaxed again in PBEsol, in our DFT code, with steps from PET-MAD (95 atoms): 715 s on 8 vCPUs (Intel Xeon).", "tighter PBEsol relaxations of the phases in our DFT code (95 atoms): 264 s on 8 vCPUs (Intel Xeon).", "PBEsol single points in our DFT code, with a search for lower electronic states (95 atoms): 76 s on 8 vCPUs (AMD EPYC).", "the phases, bands and saddle relaxed again in LDA, in our DFT code, with steps from PET-MAD (95 atoms): 666 s on 8 vCPUs (Intel Xeon).", "tighter LDA relaxations of the phases in our DFT code (95 atoms): 275 s on 8 vCPUs (Intel Xeon).", "LDA single points in our DFT code, with a search for lower electronic states (95 atoms): 65 s on 8 vCPUs (Intel Xeon).", "HSE06 single points in our DFT code, with a search for lower electronic states (95 atoms): 1,197 s on 16 vCPUs (AMD EPYC).", "r²SCAN+rVV10 single points in our DFT code, with a search for lower electronic states and Berry phases (95 atoms): 1,365 s on 8 vCPUs (Intel Xeon).", "HSE06 single points in our DFT code, with a search for lower electronic states (95 atoms): 12 s on one H100."]}